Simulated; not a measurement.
{"formula": "ScMnB4", "space_group": "Pbam", "property": "relaxed structure and formation energy", "method": {"name": "r²SCAN", "program": "dft", "known_error": "On magnetic metals in our tests, it missed measured formation enthalpies by 0.08 eV per atom and volumes by 2% on average. Its competing phases and elements may have used any of our builds. Put on one zero, their energies agreed within 0.13 meV per atom in nine of ten, but about one magnetic run in fifty ended in another state."}, "notes": ["A learned potential took the relaxation's first steps, and DFT finished it. No distortion of lower symmetry was looked for, except any that an order of spins or orbitals brings, so the crystal may be unstable against one.", "The hull is built from a list of measured and predicted phases of these elements, in the same method. Most of those were relaxed by a learned potential and then loosely by DFT, which in a few left the potential's cell as it was.", "In our tests the cohesive energies of 22 transition metals missed by 0.4 eV per atom on average, and a compound carries its elements' errors in proportion.", "The states at the Fermi level are averaged over about 0.1 eV.", "A label such as B1 counts that element's sites, in the structure's order.", "The formation energy is relative to hcp Sc (ferromagnetic in r²SCAN, unlike the real metal; the moments lower that metal by about 40 meV per Sc atom), antiferromagnetic δ-Mn (lower in r²SCAN than its usual form) and α-rhombohedral B.", "Our list of phases has no other structure of this formula, so none was compared.", "r²SCAN can give a metal moments that are too large, or that the real one lacks, and can choose the wrong order."], "values": {"formation_energy_eV_per_atom": -0.71, "energy_above_hull_meV_per_atom": 0, "cohesive_energy_eV_per_atom": 6.05, "band_gap_eV": 0.0, "states_at_fermi_level_per_eV_per_atom": 0.25, "unenhanced_sommerfeld_coefficient_mJ_per_K2_per_mol_of_atoms": 0.6, "density_g_per_cm3": 4.51, "volume_Å3_per_atom": 8.79, "magnetic_order": "antiferromagnetic", "kind_of_order_is_decided_in_this_method": true, "net_moment_μB_per_formula_unit": 0.0, "dimensions_of_bonding": 3, "is_polar": false, "nearest_neighbours_Å": {"B–B": 1.71, "Mn–B": 2.16, "Sc–B": 2.47}, "neighbours": {"Sc": "14 B at 2.47 to 2.64 Å, 4 Mn (2 at 2.96, 1 at 3.00 and 1 at 3.01 Å) and 5 Sc (2 at 3.23, 1 at 3.67 and 2 at 3.68 Å)", "Mn": "10 B at 2.16 to 2.22 Å, 1 Mn at 2.50 Å and 4 Sc (2 at 2.96, 1 at 3.00 and 1 at 3.01 Å)", "B1": "3 B (1 at 1.72, 1 at 1.73 and 1 at 1.82 Å), 2 Mn at 2.20 Å and 4 Sc (2 at 2.55 and 2 at 2.64 Å)", "B2": "3 B (1 at 1.71 and 2 at 1.72 Å), 4 Mn (2 at 2.21 and 2 at 2.22 Å) and 2 Sc at 2.47 Å", "B3": "3 B (2 at 1.71 and 1 at 1.79 Å), 2 Mn at 2.20 Å and 4 Sc (2 at 2.58 and 2 at 2.60 Å)", "B4": "3 B (1 at 1.73, 1 at 1.79 and 1 at 1.82 Å), 2 Mn at 2.16 Å and 4 Sc (2 at 2.58 and 2 at 2.63 Å)"}, "lowest_mixture_of_other_formulas": [{"formula": "Sc2MnB6", "space_group": "Pbam", "share_of_atoms": 0.75, "formation_energy_eV_per_atom": -0.796, "structure_is_from": "OQMD"}, {"formula": "MnB4", "space_group": "Pnnm", "share_of_atoms": 0.139, "formation_energy_eV_per_atom": -0.236, "structure_is_from": "the Materials Project"}, {"formula": "MnB", "space_group": "Pnma", "share_of_atoms": 0.111, "formation_energy_eV_per_atom": -0.468, "structure_is_from": "the Materials Project"}], "energy_above_that_mixture_meV_per_atom": -28}, "structure": {"cell": {"a": 5.809, "b": 11.235, "c": 3.231}, "sites": [["Sc", "4g", 0.129, 0.1491, 0], ["Mn", "4g", 0.1328, 0.4123, 0], ["B", "4h", 0.0229, 0.694, 0.5], ["B", "4h", 0.1154, 0.5482, 0.5], ["B", "4h", 0.1336, 0.9684, 0.5], ["B", "4h", 0.2103, 0.8137, 0.5]], "relaxed_in": "r²SCAN", "before_relaxation": {"source": "a calculated one from the Open Quantum Materials Database", "space_group": "Pbam", "cell": {"a": 5.774, "b": 11.151, "c": 3.252}, "sites": [["Sc", "4g", 0.128, 0.1497, 0], ["Mn", "4g", 0.1295, 0.4153, 0], ["B", "4h", 0.0234, 0.6941, 0.5], ["B", "4h", 0.115, 0.5481, 0.5], ["B", "4h", 0.1339, 0.9681, 0.5], ["B", "4h", 0.2131, 0.8144, 0.5]]}}, "notes_on_the_results": {"notes": ["The relaxed crystal is itself among the listed phases, one built by analogy with a form of ScFeB₄."]}, "run_times": {"relaxation_and_ground_state": ["The learned potential PET-OMat, first guess at the structure, which DFT may not use (24 atoms): 14 s on 4 vCPUs (AMD EPYC).", "r²SCAN single point (24 atoms, 40 k-points, spin-polarised): 17 s on 4 vCPUs (AMD EPYC).", "r²SCAN single point, 24 runs: from 7 s (24 atoms, 216 k-points, light settings) to 70 s (48 atoms, 120 k-points, spin-polarised, light settings) on 16 vCPUs, summing to 9.6 min.", "r²SCAN relaxation, 4 runs: from 16 s (24 atoms, 180 k-points, 6 steps) to 29 s (48 atoms, 100 k-points, spin-polarised, 6 steps) on 16 vCPUs (AMD EPYC), summing to 94 s.", "r²SCAN single point with band energies (24 atoms, 396 k-points, bands at 309 k-points, spin-polarised): 41 s on 16 vCPUs (AMD EPYC).", "Together these used 3.2 vCPU-hours."]}}